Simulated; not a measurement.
{"material": "amorphous SiO₂/largely crystalline HfO₂ with an oxide layer of 75% Ac and 25% Ga", "family": "dipole layers between amorphous silica and largely crystalline hafnia", "design": {"dopant": "Ac", "codopant": "Ga", "share": 25}, "added_cations_1e14_per_cm2": {"Ac": 5.44, "Ga": 1.81}, "method": "Learned potentials made this structure. NEP89 quenched the two films, and PET-MAD relaxed them, and then, with every mass set to 25 u, melted the middle of the stack at 5000 K, held it at 3200 K for 4.5 ps, cooled it to 1400 K in 9 ps and then to 100 K, and relaxed it. r²SCAN at 500 eV (PAW, Γ point, dipole correction) then relaxed it for up to 12 steps, towards 0.12 eV/Å. Atoms tagged 0 stayed where the potentials put them, and those tagged 2 moved as one body. The undoped stacks' and crystalline oxides' values were calculated beforehand in the DFT code, with the same PAW files. A threshold shift is the vacuum step of a blank, which is the same stack with a layer of HfO₂, less this stack's.", "check_against_measurements": "This method missed its check: for six elements, differences between mean shifts were 0.32 V off, where 0.25 was allowed and predicting no change gives 0.44. That supports a large change's direction, and not its size. The other quantities are unchecked. No measured shift was compared for Ac. No measured shift was compared for Ga.", "limits": "There is no silicon channel, gate metal or fixed charge, and the layer was put at the interface by hand. The potentials have no explicit long-range electrostatics. PET-MAD's energies favour large dipoles more than r²SCAN's do, so it probably exaggerates differences between layers. The slab's free faces can set its gap. The melt's height is fixed by an assumed volume for each oxide, which the added thickness mostly repeats.", "note": "This is one small glass. Its step scatters from glass to glass by 0.6 to 1.2 V, depending on the layer, so only the mean of many is a prediction. A state's shares are as the DFT code divides it among the atoms, and another division would give other shares.", "zero_of_the_shifts": "The blank only adds HfO₂ to HfO₂, which should shift nothing, yet its vacuum step lies 0.26 ± 0.05 V from that of the stack with no layer, for an unknown cause. So the zero of these shifts is unsure by about that much, and those from the blank were mostly more negative than the measured ones.", "threshold_shift_of_all_cells_V": {"mean": -0.491, "standard_error": 0.072, "cells": 126, "mean_from_the_stack_with_no_layer": -0.238}, "r2SCAN": {"vacuum_step_hafnia_less_silica_eV": -0.777, "slab_gap_eV": 4.459, "highest_filled_state_shares": {"O": 0.95, "Si": 0.0, "Hf": 0.05, "Ac": 0.0, "Ga": 0.0}, "lowest_empty_state_shares": {"O": 0.64, "Si": 0.06, "Hf": 0.08, "Ac": 0.19, "Ga": 0.04}, "threshold_shift_V": -0.592, "largest_force_left_eV_per_angstrom": 0.092, "dopants": {"Ac": {"effective_coordination_number": 5.31, "oxygen_bond_angstrom": 2.528, "share_of_its_oxygens_on_Si": 0.34, "share_of_its_oxygens_on_Hf": 0.62}, "Ga": {"effective_coordination_number": 3.94, "oxygen_bond_angstrom": 1.829, "share_of_its_oxygens_on_Si": 0.5, "share_of_its_oxygens_on_Hf": 0.25}}, "Si_O_Si_bridges": 44, "oxygens_on_one_Si": 8, "O_O_bonds": 0}, "structure_from_the_learned_potentials": {"cell_angstrom": [10.5, 10.5, 30.0], "elements": "O O Si O O O O Si Si O O Si O O O Si O O Si Si Si O O Si O O O Si O O Si Si O O O O O Si Si O O O Si Si O O Si O O Si O O O O O O O O O Si O Si Si O O O O Si Si O O Si Hf O O O Hf Hf O O O Hf O Hf O Hf Hf O O Hf Hf O O O O Hf O O O O Hf Hf O Hf Hf O O O O O O O O O Hf Hf Hf Hf O O O O O Hf O O Hf O O O O Hf O O O Hf Hf O O O Hf O O O O O Ac Ac O O Ac O Ga O O O O O Ac O Ac Ac O Ga", "tags": "10001011101011000110110111110011001110110101000100010101111001010000100011221212111121222222212221121212211211221112122212211111111212221122122111111111111111111111", "positions_angstrom": [[9.552, 2.06, 11.199], [0.514, 7.755, 8.268], [7.578, 5.099, 6.306], [5.448, 2.96, 7.66], [0.319, 10.332, 11.322], [6.96, 9.418, 6.089], [8.993, 6.601, 12.438], [9.591, 3.281, 12.215], [2.599, 0.586, 9.653], [1.35, 4.02, 5.722], [1.992, 9.457, 13.284], [0.034, 3.964, 6.706], [1.26, 1.528, 9.656], [3.815, 7.282, 11.241], [3.249, 5.728, 5.952], [6.077, 6.374, 8.56], [7.47, 6.648, 5.732], [9.738, 6.133, 9.915], [10.338, 0.998, 10.269], [3.808, 7.034, 6.716], [5.713, 1.611, 12.36], [6.661, 2.437, 13.401], [5.039, 7.69, 5.887], [7.014, 9.47, 12.468], [0.21, 4.485, 11.847], [7.545, 9.896, 10.963], [5.993, 1.371, 10.766], [4.375, 4.017, 11.549], [6.71, 7.757, 7.993], [0.316, 5.029, 7.898], [6.355, 10.468, 9.975], [1.664, 0.17, 12.272], [4.504, 6.445, 8.09], [2.979, 3.756, 7.793], [9.699, 3.091, 13.791], [2.905, 0.188, 11.19], [8.367, 4.31, 11.685], [4.164, 3.02, 8.617], [9.496, 5.531, 11.369], [8.256, 9.311, 13.444], [4.05, 3.232, 5.469], [1.804, 6.193, 9.97], [5.555, 2.891, 6.054], [1.704, 8.005, 13.954], [9.461, 0.794, 8.9], [3.743, 1.508, 9.026], [9.966, 0.881, 7.37], [5.265, 9.225, 10.117], [0.534, 10.145, 7.058], [2.902, 4.169, 6.202], [2.411, 9.718, 8.797], [6.11, 6.585, 10.156], [6.595, 4.036, 5.542], [4.329, 2.54, 12.308], [0.008, 2.388, 7.094], [6.168, 8.054, 12.308], [5.45, 4.936, 12.229], [2.938, 4.774, 11.883], [1.685, 6.886, 12.7], [0.559, 6.25, 8.908], [9.084, 4.483, 6.14], [5.312, 7.789, 10.929], [1.488, 8.949, 7.712], [4.503, 3.872, 9.95], [8.576, 0.774, 6.56], [6.12, 1.372, 5.879], [6.996, 5.216, 7.841], [7.029, 0.372, 6.815], [2.535, 6.316, 11.423], [2.605, 8.134, 6.826], [6.599, 0.377, 8.439], [6.583, 7.89, 6.368], [0.797, 1.61, 17.777], [7.942, 7.571, 18.749], [6.458, 5.564, 24.523], [1.539, 0.316, 22.717], [4.11, 3.948, 20.368], [2.65, 9.063, 22.999], [0.596, 0.634, 19.597], [9.316, 3.814, 22.518], [2.765, 7.75, 15.121], [4.071, 2.82, 16.838], [0.06, 8.904, 20.604], [9.555, 3.968, 20.321], [4.015, 2.066, 24.487], [1.39, 9.136, 19.042], [0.063, 0.312, 24.104], [4.069, 0.316, 22.523], [9.264, 2.065, 24.478], [2.653, 2.065, 23.008], [7.9, 5.563, 22.995], [9.262, 5.568, 24.474], [6.459, 9.059, 24.523], [3.254, 2.097, 20.788], [1.206, 2.064, 24.531], [5.314, 0.31, 24.108], [4.066, 3.813, 22.524], [5.781, 8.703, 17.523], [5.184, 8.852, 20.429], [6.785, 3.811, 22.716], [3.855, 7.295, 20.373], [5.313, 7.311, 24.101], [8.241, 0.15, 18.778], [5.314, 3.812, 24.109], [7.901, 2.063, 23.0], [7.702, 3.733, 15.617], [4.769, 1.2, 15.663], [1.536, 3.814, 22.717], [3.502, 3.953, 18.435], [2.705, 9.136, 20.848], [9.313, 7.312, 22.512], [6.786, 0.312, 22.713], [8.37, 3.746, 18.709], [0.446, 4.558, 15.919], [7.14, 2.086, 19.024], [0.061, 3.813, 24.106], [6.676, 9.218, 19.198], [2.65, 5.565, 23.001], [1.205, 5.566, 24.525], [9.317, 0.317, 22.516], [2.793, 7.608, 18.656], [4.064, 7.311, 22.517], [6.458, 2.06, 24.527], [3.983, 0.237, 20.351], [8.162, 5.552, 20.763], [8.454, 2.03, 20.757], [9.417, 0.125, 20.49], [5.948, 3.349, 19.954], [0.79, 10.033, 17.266], [5.764, 0.63, 19.471], [0.042, 7.664, 18.385], [0.061, 7.313, 24.098], [4.054, 4.094, 15.44], [1.532, 7.314, 22.706], [4.016, 9.061, 24.473], [7.9, 9.062, 22.993], [6.687, 1.816, 15.427], [0.109, 5.663, 20.092], [6.784, 7.313, 22.706], [1.207, 9.06, 24.523], [9.378, 7.279, 20.239], [9.265, 9.064, 24.468], [4.014, 5.566, 24.478], [2.842, 5.537, 20.875], [8.086, 7.021, 15.206], [0.197, 8.061, 14.6], [1.398, 5.479, 18.018], [6.812, 5.468, 18.307], [7.583, 0.245, 15.891], [9.764, 1.916, 16.643], [9.083, 9.058, 16.612], [2.22, 2.162, 16.485], [9.512, 3.455, 15.698], [8.039, 9.058, 20.88], [6.13, 2.63, 17.327], [1.538, 1.552, 13.05], [5.88, 0.078, 12.981], [5.145, 5.913, 19.8], [3.889, 9.491, 16.426], [0.506, 3.286, 18.993], [7.037, 5.197, 13.772], [1.975, 3.548, 14.148], [3.101, 10.487, 18.559], [9.079, 7.733, 13.838]]}, "structure_after_r2SCAN": {"cell_angstrom": [10.5, 10.5, 30.0], "elements": "O O Si O O O O Si Si O O Si O O O Si O O Si Si Si O O Si O O O Si O O Si Si O O O O O Si Si O O O Si Si O O Si O O Si O O O O O O O O O Si O Si Si O O O O Si Si O O Si Hf O O O Hf Hf O O O Hf O Hf O Hf Hf O O Hf Hf O O O O Hf O O O O Hf Hf O Hf Hf O O O O O O O O O Hf Hf Hf Hf O O O O O Hf O O Hf O O O O Hf O O O Hf Hf O O O Hf O O O O O Ac Ac O O Ac O Ga O O O O O Ac O Ac Ac O Ga", "tags": "10001011101011000110110111110011001110110101000100010101111001010000100011221212111121222222212221121212211211221112122212211111111212221122122111111111111111111111", "positions_angstrom": [[9.507, 2.027, 11.153], [0.514, 7.755, 8.268], [7.578, 5.099, 6.306], [5.448, 2.96, 7.66], [0.311, 10.283, 11.277], [6.96, 9.418, 6.089], [8.88, 6.588, 12.351], [9.474, 3.267, 12.137], [2.599, 0.584, 9.66], [1.35, 4.02, 5.722], [1.975, 9.451, 13.283], [0.034, 3.964, 6.706], [1.257, 1.523, 9.66], [3.788, 7.307, 11.212], [3.249, 5.728, 5.952], [6.077, 6.374, 8.56], [7.47, 6.648, 5.732], [9.73, 6.15, 9.882], [10.336, 0.978, 10.265], [3.808, 7.034, 6.716], [5.646, 1.632, 12.281], [6.621, 2.478, 13.26], [5.039, 7.69, 5.887], [6.968, 9.502, 12.461], [0.119, 4.466, 11.801], [7.517, 9.912, 10.956], [5.94, 1.376, 10.699], [4.324, 4.044, 11.514], [6.71, 7.757, 7.993], [0.316, 5.029, 7.898], [6.33, 10.463, 9.964], [1.636, 0.15, 12.253], [4.504, 6.445, 8.09], [2.979, 3.756, 7.793], [9.53, 3.069, 13.703], [2.898, 0.168, 11.19], [8.286, 4.292, 11.539], [4.164, 3.02, 8.617], [9.414, 5.516, 11.308], [8.199, 9.328, 13.447], [4.05, 3.232, 5.469], [1.831, 6.191, 9.901], [5.555, 2.891, 6.054], [1.616, 7.968, 13.863], [9.461, 0.794, 8.9], [3.743, 1.508, 9.026], [9.966, 0.881, 7.37], [5.248, 9.217, 10.077], [0.534, 10.145, 7.058], [2.902, 4.169, 6.202], [2.411, 9.718, 8.797], [6.107, 6.602, 10.147], [6.595, 4.036, 5.542], [4.263, 2.555, 12.228], [0.008, 2.388, 7.094], [6.123, 8.084, 12.3], [5.361, 5.012, 12.16], [2.872, 4.782, 11.808], [1.588, 6.907, 12.568], [0.559, 6.25, 8.908], [9.084, 4.483, 6.14], [5.292, 7.797, 10.916], [1.488, 8.949, 7.712], [4.498, 3.9, 9.917], [8.576, 0.774, 6.56], [6.12, 1.372, 5.879], [6.996, 5.216, 7.841], [7.029, 0.372, 6.815], [2.517, 6.332, 11.365], [2.605, 8.134, 6.826], [6.599, 0.377, 8.439], [6.583, 7.89, 6.368], [0.789, 1.657, 17.594], [7.853, 7.636, 18.502], [6.359, 5.624, 24.27], [1.44, 0.376, 22.464], [4.023, 4.024, 20.115], [2.551, 9.123, 22.746], [0.486, 0.666, 19.375], [9.216, 3.874, 22.265], [2.656, 7.615, 15.009], [3.981, 2.88, 16.616], [-0.053, 8.96, 20.398], [9.446, 4.025, 20.068], [3.916, 2.126, 24.234], [1.297, 9.196, 18.848], [-0.036, 0.372, 23.851], [3.97, 0.376, 22.27], [9.165, 2.125, 24.225], [2.554, 2.125, 22.755], [7.8, 5.623, 22.742], [9.163, 5.628, 24.221], [6.36, 9.119, 24.27], [3.159, 2.162, 20.56], [1.107, 2.124, 24.278], [5.215, 0.37, 23.855], [3.967, 3.873, 22.271], [5.606, 8.676, 17.341], [5.098, 8.916, 20.216], [6.686, 3.871, 22.463], [3.792, 7.358, 20.109], [5.214, 7.37, 23.848], [8.136, 0.194, 18.546], [5.214, 3.872, 23.856], [7.802, 2.122, 22.748], [7.613, 3.75, 15.548], [4.658, 1.249, 15.477], [1.437, 3.874, 22.465], [3.39, 3.991, 18.211], [2.612, 9.201, 20.61], [9.214, 7.372, 22.259], [6.687, 0.372, 22.461], [8.28, 3.793, 18.454], [0.302, 4.589, 15.753], [7.035, 2.145, 18.819], [-0.038, 3.873, 23.854], [6.564, 9.261, 18.939], [2.55, 5.625, 22.748], [1.106, 5.626, 24.272], [9.218, 0.377, 22.263], [2.72, 7.707, 18.414], [3.965, 7.371, 22.264], [6.359, 2.12, 24.274], [3.904, 0.307, 20.111], [8.061, 5.617, 20.527], [8.351, 2.086, 20.528], [9.299, 0.168, 20.242], [5.861, 3.417, 19.744], [0.82, 10.078, 17.028], [5.671, 0.68, 19.238], [-0.042, 7.753, 18.182], [-0.038, 7.373, 23.846], [4.045, 4.153, 15.222], [1.433, 7.374, 22.454], [3.917, 9.121, 24.22], [7.8, 9.122, 22.74], [6.566, 1.86, 15.284], [-0.009, 5.719, 19.844], [6.684, 7.373, 22.453], [1.108, 9.12, 24.27], [9.27, 7.333, 19.99], [9.166, 9.124, 24.216], [3.915, 5.626, 24.226], [2.75, 5.616, 20.625], [7.996, 7.004, 15.131], [0.104, 8.056, 14.459], [1.33, 5.577, 17.817], [6.73, 5.536, 17.967], [7.436, 0.309, 15.765], [9.71, 1.868, 16.506], [9.062, 9.202, 16.418], [2.124, 2.272, 16.23], [9.41, 3.43, 15.615], [7.924, 9.11, 20.641], [5.998, 2.688, 17.156], [1.449, 1.544, 12.978], [5.816, 0.107, 12.919], [5.035, 5.962, 19.501], [3.709, 9.514, 16.219], [0.417, 3.325, 18.788], [6.966, 5.201, 13.725], [1.842, 3.615, 14.01], [2.986, 10.646, 18.353], [8.974, 7.698, 13.759]]}, "run_times": ["melt and quench of 2 cells with the learned potential PET-MAD, 64 runs (164 atoms): 3,773 to 7,438 s each on 4 vCPUs (AMD EPYC).", "r²SCAN relaxation, 128 runs (164 atoms): 340 to 8,489 s each on 16 vCPUs (AMD EPYC, Intel Xeon).", "HSE06 single point, 4 runs (164 atoms): 819 to 1,460 s each on 16 vCPUs (AMD EPYC)."]}